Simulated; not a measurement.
{"formula": "CaLaCo4B4", "space_group": "P4/mmm", "property": "dilute substitutional solute", "of": {"solute": "Al"}, "method": {"name": "r²SCAN supercell, relaxed in a fixed cell and corrected for its strain", "program": "dft", "known_error": "In pure non-magnetic metals, plain r²SCAN missed 22 measured heats of solution by 0.13 eV on average and up to 0.5, 32 changes of volume by 0.6 Å³ and up to 3.8, with transition metals' the worst, and 18 bindings with a vacancy by 0.07 eV and up to 0.2, and all three heats at saturation were 0.3 to 0.7 eV too high; no compound was checked."}, "notes": ["One atom of Al took the place of one of B or Co or Ca or La in a supercell of 80 atoms that repeats every 10.1 Å, and the atoms were relaxed in the fixed cell. Each of five unlike sites was calculated.", "An element's sites are numbered in the order in which the structure lists them.", "The remaining notes are on the crystal's structure and ground state.", "r²SCAN puts the magnetic metals Cr, Fe and Co too low in energy beside many of their compounds, so one that has been made can seem unstable, most of all where that element is among its competing phases."], "values": {"replaces": "B", "site": ["B", "2h", 0.5, 0.5, 0.1644], "heat_of_solution_from_its_element_eV": 0.19, "chemical_potential_of_the_replaced_atom_for_that_heat_from_its_element_eV": -0.79, "heat_of_solution_at_saturation_eV": 1.26, "change_of_volume_Å3_per_solute_atom": 7.1}, "structure": {"cell": {"a": 3.567, "c": 10.045}, "sites": [["Ca", "1a", 0, 0, 0], ["La", "1d", 0.5, 0.5, 0.5], ["Co", "4i", 0, 0.5, 0.2436], ["B", "2g", 0, 0, 0.3266], ["B", "2h", 0.5, 0.5, 0.1644]], "relaxed_in": "r²SCAN", "starting_structure": "a guess, made by putting other elements into another crystal's structure, and relaxing or resizing it with learned potentials"}, "ground_state": {"method": "r²SCAN", "program": "dft", "energy_above_hull_meV_per_atom": 3, "magnetic_order": "none"}, "notes_on_the_results": {"notes": ["Its heat of solution on B2 is 0.19 eV, counted from fcc Al (space group Fm-3m). That is for the growth of the host that favours the solute most, with a chemical potential, counted from the element at 0 K, of −0.79 eV for B, in equilibrium with elemental Co, solid CaCo₂B₂ from OQMD and solid CaCoB from OQMD. The heat would be 0.66 eV on B1, 1.28 eV on Co, 2.24 eV on Ca and 2.24 eV on La, in the growth that favours each. So those differences needn't be site preferences. The Al prefers the site of B2 to that of Co by 1.21 eV where the host is grown poorest in B, the site of B2 to that of Co by 0.98 eV where it is poorest in Co, and the site of B2 to that of Co by 1.10 eV where it is poorest in Ca or La. At saturation the heat on B2 is 1.26 eV, with chemical potentials, counted from the elements at 0 K, of −1.07 eV for Al and −0.79 eV for B, in equilibrium with solid CaCo₂B₂ from OQMD, solid CoAl from the Materials Project and solid CaCoB from OQMD. That heat depends on how stable solid CaCo₂B₂ and solid CaCoB really are, for which only a predicted structure was used. The higher the heat at saturation, the less dissolves.", "With the Al on B2, relaxing moves the nearest atoms: 4 Co by 0.06 Å outwards. The Al ends 0.59 Å off the site, and as nearest neighbours has 4 Co at 2.31 Å and 1 B at 2.46 Å. By the cell's stress and the host's bulk modulus, each atom of Al would swell the crystal by 7.1 Å³, or 55% of a mean atom's volume. For the fixed cell's strain, 0.02 eV has been taken off its energy there. This state has no moments, and no run started with one on the solute.", "On B1 the Al would change the volume by +9.1 Å³, and has 4 Co at 2.26 Å. On Co it would change the volume by +2.4 Å³, and has 4 B at 2.12 Å and 4 Co at 2.50 Å. On Ca it would change the volume by −7.4 Å³, ends 0.66 Å off the site, and has 2 B at 2.41 Å and 4 Co at 2.69 Å. On La it would change the volume by −2.2 Å³, ends 0.99 Å off the site, and has 4 Co at 2.45 Å and 5 B at 2.54 to 2.62 Å.", "No site between the atoms was calculated. Each cell was relaxed again after the Al had been pushed 0.3 Å off its place, so that no symmetry could hold it. That lowered the cell's energy by 0.08 eV for the lone Al on Ca and 0.64 eV for the lone Al on La, and the results above are for those forms. A lower form may still have been missed. Zero-point motion and the entropy of vibrations are left out."]}, "run_times": {"this_property": ["Choice of a supercell: 2 s on 16 vCPUs (AMD EPYC).", "r²SCAN single point, 3 runs (10 atoms, 1,176 k-points): 22 to 33 s each on 4 vCPUs (Intel Xeon), summing to 77 s.", "r²SCAN single point, 14 runs (80 atoms): from 30 s (16 k-points, spin-polarised) to 28 min (147 k-points, spin-polarised) on 16 vCPUs, summing to 59 min.", "r²SCAN relaxation in a fixed cell, 18 runs (80 atoms, 16 k-points): from 26 s to 3.9 min (both of those: 5 steps) on 16 vCPUs, summing to 25 min.", "Together these used 23 vCPU-hours.", "Its runs, timed or not, include those on the perfect crystal, but not any shared ones behind its elements' energies and its competing phases."]}}